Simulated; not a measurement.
{"formula": "Zr4Zn2S", "space_group": "C2/m", "property": "optical response and colour of a metal", "method": {"name": "r²SCAN", "program": "dft", "known_error": "In our tests on 21 metals, its reflectance near 633 nm missed the measured one by 4 percentage points in the median, but by 19 to 28 in copper, TiN and AuAl₂, and in an earlier test by 38 in VN."}, "notes": ["The spectrum is that of independent particles, without local fields or spin–orbit coupling. The free electrons' damping isn't calculated, but taken as 0.1 eV. The transitions between bands are smeared by 0.1 eV, and their lifetimes, which would smooth peaks and dips, are left out.", "A reflectance is a flat surface's at normal incidence, and the colour is that of its mirror reflection in daylight. They and ε are means over polarisations. The film is free-standing and has that mean ε, and the sunlight is AM1.5G. The sphere is far smaller than the wavelength, and a value for a range is a mean over photon energy.", "The lowest plasmon is taken as the first energy at which ε₁ rises through zero with an ε₂ under 2, or under 5 if that zero is sharp. The strongest peak of energy loss can lie far higher. Over 8 eV ε₁ often grazes zero, so the plasmon can be many eV wide, and another zero could have counted. Its energy hasn't been tested against measurement."], "values": {"unscreened_plasma_energy_of_free_electrons_eV": 3.07, "least_unscreened_plasma_energy_over_polarisations_eV": 2.66, "polarisation_of_plasmon_and_onset": "in the direction in which the crystal conducts best", "lowest_plasmon_eV": 16.37, "interband_onset_eV": null, "reflectance_percent": {"450 nm": 48, "550 nm": 48, "633 nm": 51, "650 nm": 52}, "permittivity_at_633_nm": {"ε1": -0.39, "ε2": 17}, "interband_ε2": {"0.5 eV": 58, "0.75 eV": 33, "1 eV": 26, "1.25 eV": 25, "1.5 eV": 24, "2 eV": 16, "3 eV": 11, "5 eV": 7.0}, "plasmonic_quality_−ε1/ε2_at_633_nm": 0.02, "colour_CIELAB": {"L*": 75, "a*": 1, "b*": 2, "C*": 2}, "sunlight_absorbed_by_an_opaque_piece_percent": 46, "daylight_through_a_10_nm_film_percent": 28, "width_of_hyperbolic_range_eV": 0.0, "absorption_of_a_small_sphere_in_water_um2_per_um3": {"400 to 700 nm": 18, "700 to 1350 nm": 5.8}, "mean_interband_ε2_from_800_to_2500_nm": 30}, "structure": {"cell": {"a": 10.921, "b": 3.77, "c": 7.939, "beta": 123.76}, "sites": [["Zr", "4i", 0.0923, 0, 0.3717], ["Zr", "4i", 0.323, 0, 0.9152], ["Zn", "4i", 0.376, 0, 0.339], ["S", "2a", 0, 0, 0]], "relaxed_in": "r²SCAN", "starting_structure": "a calculated one from the Alexandria database"}, "ground_state": {"method": "r²SCAN", "program": "dft", "energy_above_hull_meV_per_atom": 33, "magnetic_order": "none"}, "notes_on_the_results": {"notes": ["The free electrons' plasma energy is 3.07 eV (3.5 along b, 3.0 at 53° from c and 2.7 at 19° from a). The plasmon is given for light polarised in the direction in which the crystal conducts best. That polarisation's ε₁ first rises through zero at 1.18 eV, but with an ε₂ of 21 that is too damped to count as a plasmon. The lowest zero that is sharp, or has little loss, is the plasmon at 16.37 eV.", "For light polarised in the direction in which the crystal conducts best, the ε₂ of the transitions between bands is already over 1 at 0.3 eV, the lowest energy that is looked at, so no onset is given. A clear window, in which it stays under 1 just above the plasmon, is looked for only where the plasmon lies under 5 eV.", "At 633 nm, by axis, ε is −3.3 + 17i at 19° from c, −0.59 + 17i at 53° from a and 2.8 + 16i along b. Depending on the polarisation, the reflectance runs from 47 to 55%, a contrast of 8 points.", "The absorption of a small sphere of it in water has no strong, clear peak between 0.5 and 5 eV, but rises to 61 μm² per μm³ by 5 eV. The sphere's plasmon needs ε₁ near −3.5 and a small ε₂.", "From 3.61 eV to 5.35 eV, ε₁ is negative for one polarisation and positive for another, and that is the widest of several such stretches. But to count as hyperbolic it has to be larger in size than ε₂ in both, and no such range is 0.05 eV wide. Within that stretch it comes nearest at 4.36 eV, where ε is −2.0 + 8.5i along b and 1.4 + 8.6i nearly perpendicular to the ab plane."]}, "run_times": {"this_property": ["r²SCAN single point with independent-particle optics (7 atoms, 450 k-points, 100 bands, k·p interpolation between the k-points): 98 s on 4 vCPUs (AMD EPYC)."]}}